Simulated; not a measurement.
{"formula": "Sb3As2", "space_group": "R-3m", "property": "relaxed structure and formation energy", "method": {"name": "r²SCAN+rVV10", "program": "dft"}, "notes": ["A learned potential took the relaxation's first steps, and DFT finished it. No distortion of lower symmetry was looked for, except any that an order of spins or orbitals brings, so the crystal may be unstable against one.", "The values with spin–orbit coupling rest on a further run, with no atom moved. All the others leave it out.", "The hull is built from a list of measured and predicted phases of these elements, in the same method. Most of those were relaxed by a learned potential and then loosely by DFT, which in a few left the potential's cell as it was.", "The states at the Fermi level are averaged over about 0.1 eV.", "A label such as Sb1 counts that element's sites, in the structure's order.", "The formation energy is relative to rhombohedral Sb and grey As.", "Our list of phases has no other structure of this formula, so none was compared."], "values": {"formation_energy_eV_per_atom": 0.07, "energy_above_hull_meV_per_atom": 78, "cohesive_energy_eV_per_atom": 2.83, "band_gap_eV": 0.0, "states_at_fermi_level_per_eV_per_atom": 0.45, "unenhanced_sommerfeld_coefficient_mJ_per_K2_per_mol_of_atoms": 1.05, "density_g_per_cm3": 6.84, "volume_Å3_per_atom": 25.01, "magnetic_order": "none", "formation_energy_with_spin_orbit_eV_per_atom": 0.072, "band_gap_with_spin_orbit_eV": 0.0, "states_at_fermi_level_with_spin_orbit_per_eV_per_atom": 0.45, "dimensions_of_bonding": 3, "is_polar": false, "nearest_neighbours_Å": {"Sb–As": 2.89}, "neighbours": {"Sb1": "6 As at 2.89 Å [SbAs₆ octahedron]", "Sb2": "3 As at 2.92 Å and 3 Sb at 3.01 Å", "As": "6 Sb (3 at 2.89 and 3 at 2.92 Å)"}, "lowest_mixture_of_other_formulas": [{"formula": "SbAs", "space_group": "R3m", "share_of_atoms": 0.8, "formation_energy_eV_per_atom": -0.011, "structure_is_from": "the Materials Project"}, {"formula": "Sb", "share_of_atoms": 0.2}], "energy_above_that_mixture_meV_per_atom": 78}, "structure": {"cell": {"a": 4.126, "c": 25.455}, "sites": [["Sb", "3a", 0, 0, 0], ["Sb", "6c", 0, 0, 0.2027], ["As", "6c", 0, 0, 0.3976]], "relaxed_in": "r²SCAN+rVV10", "before_relaxation": {"source": "a calculated one from the Alexandria database", "space_group": "R-3m", "cell": {"a": 4.185, "c": 25.621}, "sites": [["Sb", "3a", 0, 0, 0], ["Sb", "6c", 0, 0, 0.2032], ["As", "6c", 0, 0, 0.398]]}}, "notes_on_the_results": {"notes": ["Through its 6 As, Sb1 shares edges with 12 Sb, and corners with 6 Sb (Sb–As–Sb 179°). Through its 3 As, Sb2 shares edges with 3 Sb, and corners with 9 Sb (Sb–As–Sb 90 to 179°).", "No moments survive from a start with parallel spins."], "on_the_method": {"known_error": "On compounds with a large volume per atom in our tests, it missed measured formation enthalpies by 0.06 eV per atom and volumes by 1.7% on average. Its competing phases and elements may have used any of our builds. Put on one zero, their energies agreed within 0.13 meV per atom in nine of ten, but about one magnetic run in fifty ended in another state."}}, "run_times": {"relaxation_and_ground_state": ["The learned potential PET-MAD, first guess at the structure, which DFT may not use (5 atoms): 12 s on 4 vCPUs (AMD EPYC).", "r²SCAN+rVV10 single point, 4 runs (5 atoms): from 6 s (338 k-points, light settings) to 10 s (722 k-points) on 4 vCPUs (AMD EPYC), summing to 33 s.", "r²SCAN+rVV10 relaxation, 2 runs (5 atoms): 6 s (722 k-points, 4 steps) and 7 s (392 k-points, 5 steps) on 16 vCPUs (AMD EPYC).", "r²SCAN+rVV10 single point with band energies (5 atoms, 432 k-points, bands at 213 k-points): 7 s on 16 vCPUs (AMD EPYC).", "r²SCAN+rVV10 single point with density of states (5 atoms, 196 k-points, 1,568-point k-mesh for the density of states): 10 s on 4 vCPUs (AMD EPYC).", "r²SCAN+rVV10+SOC single point with density of states (5 atoms, 196 k-points, 1,568-point k-mesh for the density of states): 13 s on 16 vCPUs (AMD EPYC).", "Together these used 12 vCPU-minutes."]}}